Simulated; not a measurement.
{"formula": "Ga2O3", "space_group": "C2/m", "property": "point defect", "of": {"defect": "interstitial Na"}, "method": {"name": "HSE06 supercell at one k-point, with the atoms relaxed from where r²SCAN left them after a search in PBEsol, and corrected for its size, with r²SCAN's changes of energy in a larger supercell of 160 atoms", "program": "VASP 6.6.1, with our DFT code for the band gap and the permittivities, and pydefect 0.10.1 for the correction", "known_error": "This sort of defect wasn't checked systematically, but donors' levels deeper than 0.1 eV were 0.3 eV from measured ones on average, and anion vacancies' 0.5 eV; those tests had no larger supercell and no relaxation in the hybrid. This method failed a later check on impurities of many sorts, though it would have passed without the cases in Ge. It missed 11 of 52 measured levels, and we allowed at most a fifth. With each missed one put at a band edge, it was off by 17% of the gap on average, and a guess of mid-gap by 24%. That leaves out 54 more, which it hadn't settled or hadn't been run for. Of the 33 in hosts other than Ge it missed 2, and was off by 9%, against that guess's 24%."}, "notes": ["Charges from +1 to −1 were calculated, in a supercell of 80 atoms whose images lie 9.5 Å apart. There, at one mean-value k-point, away from Γ, VASP relaxed 21 defect structures with PBEsol, and then, with r²SCAN, the best at each charge that the defect held. A relaxation stops, often at its first step in the second functional, once it is predicted to gain under 4 meV more in the first or 8 meV in the second, and that gain is counted. One that runs out of steps may have up to 50 meV left. The size correction (after Kumagai and Oba) uses a static permittivity of 10.0 to 12.4 by axis.", "Only its likeliest places were calculated, so a lower one may have been missed. Only the nearest neighbours are listed, so longer bonds may be left out.", "The remaining notes are on the crystal's structure and ground state.", "The gap in r²SCAN is typically 20 to 30% too narrow, by our tests."], "caution": "Some of these results are doubtful; see the notes after them.", "values": {"host_band_gap_eV": 4.21, "stable_charges": [1, 0], "transition_levels": [{"charges": "+1/0", "above_valence_band_eV": 4.18, "below_conduction_band_eV": 0.03, "kind": "shallow donor"}]}, "structure": {"cell": {"a": 12.255, "b": 3.039, "c": 5.808, "beta": 103.81}, "sites": [["Ga", "4i", 0.0905, 0, 0.2948], ["Ga", "4i", 0.3413, 0, 0.1855], ["O", "4i", 0.1642, 0, 0.6092], ["O", "4i", 0.1733, 0, 0.0635], ["O", "4i", 0.4963, 0, 0.7562]], "relaxed_in": "r²SCAN", "starting_structure": "a measured one from the Crystallography Open Database"}, "ground_state": {"method": "r²SCAN", "program": "our DFT code", "energy_above_hull_meV_per_atom": 0, "magnetic_order": "none"}, "notes_on_the_results": {"notes": ["VASP then relaxed the perfect cell and two of the defect's structures in HSE06, on the same lattice. The perfect cell's atoms moved by up to 0.01 Å, which gained 0.03 eV, and the defect's structures were given the same moves beforehand. The valence-band top is the perfect cell's highest level, moved by r²SCAN's step from its k-point to the true top. The gap of 4.21 eV is HSE06's by our DFT code on r²SCAN's structure, plus the 0.03 eV by which relaxing widened it at the cell's k-point.", "With r²SCAN, VASP also relaxed the states that are stable or nearly so in a larger supercell, of 160 atoms whose images lie 12.2 Å apart, and corrected them likewise. That changed their energies by +0.06 eV at +1. HSE06 wasn't run in that cell, and its energies at those charges are given the same changes.", "As the Fermi level rises through the gap, the defect's charge goes from +1 to 0. (+1/0) is shallow: no deeper state of its electron was found, and a hydrogen-like model with a calculated band mass of 0.26 free-electron masses binds it by roughly 0.03 eV. No negative state was found to be stable in the gap.", "Counting from the valence-band top, the study from r²SCAN's energies, in HSE06's gap of 4.18 eV on r²SCAN's structure, has (+1/0) shallow, about 0.03 eV from the conduction-band bottom by a hydrogen-like model.", "At a charge of +1, it has 4 O at 1.97 to 2.38 Å.", "In HSE06 some of the charge is in a band at a charge of 0, so that state is left out.", "The defect's own relaxation in HSE06 gained 0.02 eV at +1.", "These further numbers aren't settled. A state at a charge of 0 isn't counted, since some of the charge is in a band. If it is counted, then by HSE06's own states, at +1 and 0, (+1/0) lies 0.46 eV inside the conduction band. The energy of so spread an electron depends on the cell. At its one k-point, the perfect crystal's lowest empty level lies 0.88 eV above the conduction-band bottom, and the electron gains up to 0.16 eV by exchange with itself.", "A shallow level's depth isn't the hybrid's own, since the model takes its mass and permittivity from the study in r²SCAN. HSE06 often makes so wide a gap too narrow, by a few tenths of an eV or, in the widest, by over 2 eV, so levels may lie further from one edge or both than is given, and one just inside the true gap may be missed.", "The functionals r²SCAN and HSE06 agree that this defect can turn positive (a donor level), and that it is stable at a charge of +1 and 0. A level counts here however deep it is, and needn't dope the crystal. The one level that can be compared is (+1/0): r²SCAN and HSE06 make it shallow by the same hydrogen-like model, and differ by under 1% of the gap. These results aren't independent: the hybrid starts from r²SCAN's structures and spins and tries no other charge, and r²SCAN takes HSE06's band edges. The defect wasn't calculated in DD-RSH-CAM.", "Across a series of dopants between the atoms in this crystal, r²SCAN, HSE06 and DD-RSH-CAM mostly agree on the trend of the levels that all three give as values. Among 9 dopants, 30 pairs of those levels have the same charges and lie at least 5% of the gap apart in some functional, and all three put 28 of these pairs in the same order. That leaves out any level that one of them doesn't settle, on which they may agree less. On whether a dopant can turn positive, negative, both or neither anywhere in the gap, they agree for 9 of the 9 whose stable charges all three give."]}, "run_times": {"this_property": ["Our DFT code, r²SCAN single point (10 atoms, 96 k-points): 14 s on 4 vCPUs (Intel Xeon).", "Our DFT code, HSE06 single point with band energies (10 atoms, 72 k-points, bands at 5 k-points): 32 s on 16 vCPUs (Intel Xeon).", "Our DFT code, r²SCAN single point with band energies (10 atoms, 200 k-points, bands at 4 k-points): 5 s on 4 vCPUs (Intel Xeon).", "Our DFT code, r²SCAN DFPT Γ-point phonons, permittivity and Born charges with their ground state (10 atoms, 96 k-points, further k-points of its own for the field's response): 20 s on 16 vCPUs (Intel Xeon).", "pydefect, finite-size charge corrections, 22 runs: 2 s each on 4 vCPUs, summing to 44 s.", "Its runs, timed or not, include those on the perfect crystal, and the semilocal search for the defect's structures."]}}